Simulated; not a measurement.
{"material": "amorphous N₄₀Si₃₅H₂₅ at 2.062 g/cm³", "nominal_atomic_percent": {"H": 25.0, "N": 40.0, "Si": 35.0}, "how_its_cells_were_made": "Learned potentials (NEPs) cooled 6 melts of about 120 atoms (starting temperature 3800 to 4000 K) at 8.3 to 35 K/ps, at the stated density. Of several coolings of each, the amorphous one of lowest energy was annealed by the learned potential PET-MAD. The amorphous ones were 6 from the NEP fitted to PBEsol. VASP, in r²SCAN+rVV10 without spin, then relaxed each glass's atoms at 0 K. Springs hindered gas molecules from forming while it was hot. The density is an input. So fast a quench leaves far more dangling bonds than a real film has, and the composition may really crystallise or unmix.", "cell": "Number 2 of 6. One cell's values scatter about the glass's.", "atoms_in_the_cell": {"H": 30, "N": 48, "Si": 42}, "structure": {"method": "A learned potential's quench, last relaxed in r²SCAN+rVV10 by our DFT code.", "cubic_cell_side_angstrom": 11.487, "positions_angstrom": {"H": [[5.34, 5.53, 1.3], [0.17, 5.11, 8.84], [5.7, 9.61, 1.09], [8.75, 2.2, 8.94], [8.37, 4.02, 4.06], [3.77, 11.15, 3.28], [1.28, 6.72, 8.73], [2.8, 5.77, 3.15], [0.98, 4.89, 4.49], [4.49, 3.98, 0.27], [6.32, 1.74, 9.96], [3.44, 4.98, 8.94], [5.39, 5.47, 9.95], [9.82, 6.58, 7.61], [5.74, 4.5, 5.06], [6.03, 2.59, 8.04], [1.57, 7.17, 4.66], [7.63, 8.18, 6.21], [8.01, 9.13, 4.11], [4.56, 11.08, 7.39], [1.29, 8.95, 4.34], [3.33, 5.83, 5.63], [6.62, 6.48, 6.03], [9.75, 7.0, 4.09], [7.17, 6.45, 2.51], [0.76, 7.51, 11.2], [2.65, 5.06, 0.66], [9.52, 4.45, 9.81], [7.44, 0.43, 8.27], [5.85, 4.81, 7.55]], "N": [[5.74, 8.1, 10.34], [10.18, 11.47, 9.36], [10.61, 9.61, 11.39], [3.52, 2.45, 7.19], [10.84, 10.33, 6.81], [9.64, 6.58, 1.37], [9.74, 11.24, 4.39], [11.27, 2.58, 9.4], [3.43, 3.19, 4.53], [3.19, 5.26, 6.46], [0.1, 4.75, 11.44], [4.13, 0.67, 10.84], [2.13, 2.79, 11.02], [2.15, 9.6, 6.89], [10.12, 9.07, 2.56], [2.04, 0.83, 8.97], [9.0, 9.01, 8.29], [5.71, 1.75, 5.6], [8.09, 10.71, 6.2], [7.42, 6.09, 11.36], [3.5, 9.63, 9.21], [2.61, 1.33, 1.75], [0.33, 9.05, 9.08], [6.45, 10.76, 10.43], [10.15, 1.47, 6.84], [0.34, 0.77, 11.45], [1.19, 3.06, 6.68], [9.01, 11.25, 0.9], [4.68, 3.06, 0.66], [0.69, 9.74, 4.52], [3.99, 0.46, 3.86], [7.03, 11.45, 3.42], [8.03, 8.66, 0.48], [1.25, 0.66, 6.1], [9.8, 7.23, 10.19], [0.32, 6.49, 2.47], [4.77, 7.13, 7.94], [7.39, 3.94, 1.65], [11.38, 0.13, 2.57], [11.0, 2.38, 4.33], [5.77, 2.47, 3.25], [8.9, 1.83, 2.62], [10.37, 4.07, 2.36], [6.58, 1.25, 1.01], [4.82, 0.28, 8.12], [6.2, 9.52, 7.96], [7.41, 6.63, 8.63], [2.15, 7.18, 8.5]], "Si": [[8.76, 3.55, 2.71], [10.88, 5.37, 1.42], [7.73, 9.3, 7.16], [6.21, 6.24, 7.43], [3.41, 1.92, 0.34], [1.45, 6.06, 3.68], [3.49, 11.39, 9.4], [6.4, 11.02, 8.74], [2.04, 1.59, 7.35], [0.98, 10.42, 6.12], [6.08, 2.79, 1.63], [10.99, 4.28, 9.86], [10.43, 11.29, 11.1], [11.22, 8.28, 10.49], [1.56, 4.05, 0.63], [7.89, 0.64, 1.9], [8.04, 10.55, 4.47], [0.42, 3.11, 2.81], [1.98, 8.9, 8.36], [5.17, 3.2, 4.65], [6.49, 9.27, 11.37], [0.84, 1.19, 1.6], [10.32, 7.36, 2.77], [1.07, 1.71, 10.17], [9.03, 7.29, 8.64], [5.09, 1.84, 7.19], [5.88, 0.79, 11.01], [3.35, 6.1, 7.97], [11.0, 10.24, 3.45], [6.82, 5.54, 1.39], [2.77, 1.8, 3.52], [10.26, 1.18, 3.41], [5.65, 0.92, 4.03], [9.35, 9.59, 1.06], [8.74, 7.12, 0.06], [2.76, 3.62, 6.11], [0.1, 2.0, 5.88], [4.95, 8.62, 8.86], [10.06, 1.59, 8.61], [9.7, 11.4, 6.2], [6.41, 6.53, 10.08], [10.49, 9.96, 8.42]]}}, "density": {"method": "It's an input.", "g_per_cm3": 2.06}, "pressure": {"method": "The static pressure at that density, in r²SCAN+rVV10 by our DFT code.", "known_error": "It was within 1.5 GPa of VASP's in 19 films. It depends on the quench, and isn't a prediction of a deposited film's stress.", "gpa": -1.3}, "thermal_conductivity": {"method": "Calculated by the harmonic theory of Allen and Feldman, in r²SCAN+rVV10 without spin, by our plane-wave PAW DFT code. That relaxed the cell's atoms again at its volume, to 0.003 eV/Å, and found its force constants by perturbation theory, at 500 eV and the k-point (¼, ¼, ¼). They were interpolated to 4×4×4 wavevectors, with the long-ranged forces of the Born charges. A mode's diffusivity sums its couplings to the others by the heat flux, and we gave that sum's delta function a Gaussian's standard deviation of 1.8 meV, which is four spacings of the lower half of the modes. The modes have Bose–Einstein statistics, and the structure is frozen at every temperature. Anharmonicity, the long free paths of sound waves, any electrons' heat and a film's interfaces are left out.", "known_error": "It failed its check, and can read far too low. For 17 films of silicon nitride, silicon and carbon at room temperature, it gave a median 0.7 of the measured value, and 0.4 to 1.0 for eight in ten. It told them apart no better than one constant does. Hydrogenated silicon came out at a third of the measured value, and a bulk diamond-like carbon at under a tenth. Three carbon films read 0.8 to 1.5 at room temperature, and 0.4 to 0.9 at 100 K.", "at_300_k_w_per_m_k": 0.712, "along_x_y_and_z_at_300_k_w_per_m_k": [0.749, 0.638, 0.749], "by_temperature_w_per_m_k": {"100 K": 0.298, "150 K": 0.447, "200 K": 0.559, "250 K": 0.645, "300 K": 0.712, "400 K": 0.805, "500 K": 0.863, "600 K": 0.9}}, "dielectric_response": {"method": "Perturbation theory in r²SCAN+rVV10 by our DFT code, on a shifted 2×2×2 mesh, with the ions' part from the harmonic modes at Γ. One soft mode can dominate that part in a cell.", "known_error": "These weren't checked against measurements, and defect levels in a quenched cell's gap can inflate them. In 16 cells the electronic constant was a median 7% above that of a method in VASP, and the static one 11%.", "electronic_dielectric_constant": 3.32, "static_dielectric_constant": 5.69, "mean_born_charges_e": {"H": -0.28, "N": -2.24, "Si": 2.76}}, "run_times": ["r²SCAN+rVV10 relaxation, perturbation theory with a field and Allen–Feldman sums in our DFT code (120 atoms): 904 s on 16 vCPUs (AMD EPYC)."]}